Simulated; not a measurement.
{"formula": "Tl2CrO4", "space_group": "C2/m", "property": "lattice thermal conductivity", "of": {"temperature_K": 300}, "method": {"name": "the phonons' Boltzmann equation with three-phonon, four-phonon and isotope scattering, and wave-like tunnelling between branches, on forces from r²SCAN", "program": "The DFT code, phono3py 4.13 and FourPhonon 1.3, with our own scripts for the force constants", "known_error": "In our tests near 300 K, some in PBEsol, crystals that were too anharmonic for this method or had imaginary modes came out at 0.3 to 4 times the measured value."}, "notes": ["An element's sites are numbered in the order in which the structure lists them.", "Wavevectors q are in the reciprocal axes of the conventional cell.", "The vibrations are calculated without spin–orbit coupling, which can shift them with such heavy atoms.", "The remaining notes are on the crystal's structure and ground state.", "The gap in r²SCAN is typically 20 to 30% too narrow, by our tests."], "caution": "Some of these results are doubtful; see the notes after them.", "structure": {"cell": {"a": 12.757, "b": 5.795, "c": 14.706, "beta": 113.42}, "sites": [["Tl", "4i", 0.0058, 0, 0.1331], ["Tl", "4i", 0.1225, 0, 0.6323], ["Tl", "4i", 0.3174, 0, 0.8875], ["Tl", "4i", 0.4228, 0, 0.6133], ["Cr", "4i", 0.2235, 0, 0.3615], ["Cr", "4i", 0.3604, 0, 0.1419], ["O", "4i", 0.1723, 0, 0.4475], ["O", "4i", 0.2264, 0, 0.0641], ["O", "4i", 0.3637, 0, 0.4136], ["O", "4i", 0.4432, 0, 0.0796], ["O", "8j", 0.1106, 0.2647, 0.7889], ["O", "8j", 0.1782, 0.2328, 0.2915]], "relaxed_in": "r²SCAN", "starting_structure": "a measured one from the Crystallography Open Database"}, "values": {"conductivity_W_per_m_K": null}, "ground_state": {"method": "r²SCAN", "program": "dft", "energy_above_hull_meV_per_atom": 0, "magnetic_order": "none"}, "notes_on_the_results": {"notes": ["The conductivity isn't settled, since at 300 K the calculated widths of its phonons are on average 22.9% of their frequencies, counting none as over 100%, and we trust this perturbation theory only up to 8%. Without four-phonon scattering, whose calculated rates are unsure once they are so high, the mean width would be 10.0%. The fitted force constants give no imaginary phonon.", "The solution itself came to 0.38 W/(m K), as a mean over directions. That and the figures below may be far off, and count as no values. In our tests, crystals that were too anharmonic mostly came out at 0.4 to 0.9 times their measured conductivities, but CuI at 4 times. The force constants were fitted to the forces in 70 randomly displaced supercells, with Born charges found by perturbation theory with r²SCAN.", "By direction, the solution came to 0.38 W/(m K) along a, 0.40 along b and 0.34 along c, and its principal values are 0.34, 0.38 and 0.40. The lowest lies 4° from c.", "The heat capacity is 1.86 MJ/(m³ K). In displacements as large as classical thermal motion's, the cubic forces are 15% of the harmonic ones. The strongest bonds set that figure, which says little of a loosely held atom. Over all the modes, most of which carry little heat, the phonons' widths are on average 22.9% of their frequencies, and would be 10.0% without four-phonon scattering. Four-phonon collisions make 47% of the scattering of those that carry the heat.", "Half of the heat is carried by phonons below 25 cm⁻¹, and nine tenths below 342, in a spectrum that reaches 935 and whose widest gap runs from 397 to 852. Half is carried by free paths of over 0.64 nm, in modes that hold 2.6% of the heat capacity. Half is carried by phonons that are faster than 0.76 km/s, and half by those that live longer than 1.2 ps. These medians follow whichever modes still carry the heat, so more scattering can raise them.", "By frequency, in steps of 50 cm⁻¹ from zero, the shares of the heat are 70, 10, 6, 1, 0, 0, 5 and 6%, with 2% above 400. By branch, counted from the lowest at each wavevector, the first 6 carry 10, 19, 5, 10, 7 and 2%, and the other 78 together 47%.", "These are the 8 modes with the largest shares of the heat on this mesh of 162 wavevectors, each with its number of equivalent wavevectors, its frequency, speed and lifetime, and their joint share: branch 2 at q = (1/3, 0, −1/3), ×2, 11 cm⁻¹, 1.2 km/s, 7.5 ps, 3.4%; branch 2 at q = (1/3, 0, 0), ×2, 11 cm⁻¹, 1.3 km/s, 5.4 ps, 2.6%; branch 2 at q = (1/3, 1/9, 0), ×4, 14 cm⁻¹, 1.2 km/s, 4.1 ps, 2.5%; branch 1 at q = (0, 0, 1/3), ×2, 7 cm⁻¹, 0.81 km/s, 13 ps, 2.5%; branch 5 at q = (1/3, 0, −1/3), ×2, 22 cm⁻¹, 1.9 km/s, 2.2 ps, 2.4%; branch 2 at q = (0, 1/9, 0), ×2, 8 cm⁻¹, 1.3 km/s, 7.7 ps, 2.4%; branch 4 at q = (0, 1/9, 0), ×2, 17 cm⁻¹, 2.5 km/s, 2.0 ps, 2.3%; branch 4 at q = (1/3, 0, 0), ×2, 19 cm⁻¹, 1.7 km/s, 2.7 ps, 2.2%. The modes nearest Γ also stand for the longer waves that the mesh misses, so their shares, and those of the lowest frequencies, depend on the mesh. The four-phonon rates are sampled at random, so the lifetime and share of a mode that is scattered mostly that way can be far off.", "It would be 23% higher without four-phonon scattering, the same with one isotope of each element, and the same by relaxation times, which treat every collision as resisting the flow. Tunnelling between modes gives 81% of it, or 0.30 W/(m K), which is left out of the shares of the heat above. Our own correction for the longest sound waves, which phono3py's mesh samples poorly, gives 3% of the conductivity. In grains of 100 nm, whose walls scatter every phonon, it is 0.37 W/(m K), or 97% as much. That includes 0.30 W/(m K) of tunnelling, which was calculated again with the walls' scattering added to the modes' widths. Of the heat in those grains, tunnelling aside, half is carried below 26 cm⁻¹ and nine tenths below 342, and the lowest three branches carry 33%. With tunnelling, the conductivity within such a grain is 0.37 W/(m K) along a, 0.40 along b and 0.34 along c. Tunnelling isn't calculated again for the mean values without four-phonon scattering and with one isotope of each element, but is held at 0.30 W/(m K).", "By the fitted force constants, the lowest optical mode at Γ is 11 cm⁻¹, moving the atoms mostly along a, with 84% of its kinetic energy on Tl (26% on Tl3 and 21% on Tl1); and the lowest mode of the waves that double the cell, at q = (0, 0, 1/2), is 9 cm⁻¹, moving the atoms mostly along b, with 82% of its kinetic energy on Tl (33% on Tl3 and 29% on Tl1) and 10% on O. Under 40 cm⁻¹ the fit can be off by tens of cm⁻¹, and can hide a weak instability. A mode can be low because its atoms are heavy, so these shares needn't show which atom is held most loosely.", "At 300 K its phonons are strongly damped. Heat then also shifts their frequencies, which is left out, and can change the value by a third or more. The widths and the four-phonon share may be too high, and the conductivity too low, since the crystal has stiff bonds, with phonons up to 935 cm⁻¹, and where such bonds swing, as in a molecular ion, this method can overstate four-phonon scattering.", "A separate calculation of its harmonic spectrum, by frozen waves, found no imaginary mode at its own wavevectors."]}, "run_times": {"this_property": ["Drawing of randomly displaced supercells: 2 s on 4 vCPUs (Intel Xeon).", "r²SCAN single point, 74 runs: from 8 s (84 atoms, 2 k-points) to 65 s (140 atoms, 6 k-points) on 16 vCPUs (Intel Xeon), summing to 36 min.", "r²SCAN DFPT permittivity and Born charges with their ground state (28 atoms, 36 k-points, further k-points of its own for the field's response): 35 s on 16 vCPUs (Intel Xeon).", "phono3py and FourPhonon, phonon Boltzmann transport with three-phonon scattering and randomly sampled four-phonon processes, after a fit of force constants to given forces (28 atoms, 162 three-phonon q-points): 7.7 min on 16 vCPUs (Intel Xeon).", "Together these used 12 vCPU-hours."]}}